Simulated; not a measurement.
{"formula": "Co4Ni15Al", "space_group": "P4/mmm", "property": "relaxed structure and formation energy", "method": {"name": "r²SCAN", "program": "dft", "known_error": "On magnetic metals in our tests, it missed measured formation enthalpies by 0.08 eV per atom and volumes by 2% on average. Its competing phases and elements may have used any of our builds. Put on one zero, their energies agreed within 0.13 meV per atom in nine of ten, but about one magnetic run in fifty ended in another state."}, "notes": ["A learned potential took the relaxation's first steps, and DFT finished it. No distortion of lower symmetry was looked for, except any that an order of spins or orbitals brings, so the crystal may be unstable against one.", "The hull is built from a list of measured and predicted phases of these elements, in the same method. Most of those were relaxed by a learned potential and then loosely by DFT, which in a few left the potential's cell as it was.", "In our tests the cohesive energies of 22 transition metals missed by 0.4 eV per atom on average, and a compound carries its elements' errors in proportion.", "The states at the Fermi level are averaged over about 0.1 eV.", "A label such as Co1 counts that element's sites, in the structure's order.", "The formation energy is relative to ferromagnetic fcc Co (lower in r²SCAN than its usual form), ferromagnetic fcc Ni and fcc Al.", "Our list of phases has no other structure of this formula, so none was compared.", "r²SCAN puts the magnetic metals Cr, Fe and Co too low in energy beside many of their compounds, so one that has been made can seem unstable, most of all where that element is among its competing phases. In our tests, the formation energies of CoSb, Co₂P, Zr₂Co, HfCo₂, FeGe, FeSi and Cr₃Si lay about 0.1 to 0.2 eV per atom above measured ones, but those of Pt's alloys with Cr or Fe (CrPt₃, FePt, FePt₃ and Fe₃Pt) lay about as far below.", "r²SCAN can give a metal moments that are too large, or that the real one lacks, and can choose the wrong order."], "values": {"formation_energy_eV_per_atom": -0.071, "energy_above_hull_meV_per_atom": 24, "cohesive_energy_eV_per_atom": 4.69, "band_gap_eV": 0.0, "states_at_fermi_level_per_eV_per_atom": 0.93, "unenhanced_sommerfeld_coefficient_mJ_per_K2_per_mol_of_atoms": 2.2, "density_g_per_cm3": 8.86, "volume_Å3_per_atom": 10.71, "magnetic_order": "ferromagnetic", "kind_of_order_is_decided_in_this_method": true, "net_moment_μB_per_formula_unit": 17.95, "dimensions_of_bonding": 3, "is_polar": false, "nearest_neighbours_Å": {"Co–Ni": 2.46, "Ni–Al": 2.47}, "neighbours": {"Co1 and Co2": "12 Ni at 2.46 to 2.48 Å [cuboctahedron]", "Ni1": "4 Al at 2.47 Å and 8 Ni at 2.51 Å [cuboctahedron]", "Ni2, Ni3, Ni4 and Ni6": "4 Co at 2.46 to 2.48 Å and 8 Ni at 2.46 to 2.48 Å [cuboctahedron]", "Ni5": "2 Co at 2.46 Å, 8 Ni (6 at 2.47 and 2 at 2.51 Å) and 2 Al at 2.51 Å [cuboctahedron]", "Al": "12 Ni (4 at 2.47 and 8 at 2.51 Å) [cuboctahedron]"}, "shortest_distances_of_other_pairs_Å": {"Co–Co": 3.48, "Al–Al": 3.49, "Co–Al": 3.54}, "lowest_mixture_of_other_formulas": [{"formula": "CoNi8", "space_group": "I4/mmm", "share_of_atoms": 0.514, "formation_energy_eV_per_atom": -0.007, "structure_is_from": "Alexandria"}, {"formula": "CoNi", "space_group": "Pmma", "share_of_atoms": 0.286, "formation_energy_eV_per_atom": -0.024, "structure_is_from": "our own calculations"}, {"formula": "Ni3Al", "space_group": "Pm-3m", "share_of_atoms": 0.2, "formation_energy_eV_per_atom": -0.424, "structure_is_from": "the Materials Project"}], "energy_above_that_mixture_meV_per_atom": 24}, "structure": {"cell": {"a": 3.488, "c": 17.601}, "sites": [["Co", "2g", 0, 0, 0.2011], ["Co", "2g", 0, 0, 0.4012], ["Ni", "1c", 0.5, 0.5, 0], ["Ni", "2e", 0, 0.5, 0.5], ["Ni", "2h", 0.5, 0.5, 0.2012], ["Ni", "2h", 0.5, 0.5, 0.4], ["Ni", "4i", 0, 0.5, 0.1022], ["Ni", "4i", 0, 0.5, 0.3012], ["Al", "1a", 0, 0, 0]], "relaxed_in": "r²SCAN", "before_relaxation": {"source": "a calculated one from the Alexandria database", "space_group": "P4/mmm", "cell": {"a": 3.53, "c": 17.63}, "sites": [["Co", "2g", 0, 0, 0.2014], ["Co", "2g", 0, 0, 0.4007], ["Ni", "1c", 0.5, 0.5, 0], ["Ni", "2e", 0, 0.5, 0.5], ["Ni", "2h", 0.5, 0.5, 0.2018], ["Ni", "2h", 0.5, 0.5, 0.4004], ["Ni", "4i", 0, 0.5, 0.1031], ["Ni", "4i", 0, 0.5, 0.3011], ["Al", "1a", 0, 0, 0]]}}, "notes_on_the_results": {"notes": ["The relaxed crystal is itself among the listed phases, one from Alexandria."]}, "run_times": {"relaxation_and_ground_state": ["The learned potential PET-OMat, first guess at the structure, which DFT may not use (20 atoms): 9 s on 4 vCPUs (Intel Xeon).", "r²SCAN single point, 29 runs (20 atoms): from 18 s (144 k-points, light settings) to 85 s (144 k-points, spin-polarised, light settings) on 4 vCPUs (Intel Xeon), summing to 23 min.", "r²SCAN single point, 27 runs (spin-polarised): from 21 s (40 atoms, 98 k-points, light settings) to 3.1 min (40 atoms, 512 k-points) on 16 vCPUs, summing to 23 min.", "r²SCAN relaxation, 5 runs (spin-polarised): from 18 s (20 atoms, 256 k-points, 2 steps) to 3.2 min (40 atoms, 128 k-points, 5 steps) on 16 vCPUs, summing to 6.2 min.", "r²SCAN single point, 2 runs (spin-polarised, light settings): 1.7 min (20 atoms, 144 k-points) and 2.8 min (40 atoms, 72 k-points) on 16 vCPUs (AMD EPYC).", "r²SCAN single point with band energies (20 atoms, 1,024 k-points, bands at 130 k-points, spin-polarised): 55 s on 16 vCPUs (AMD EPYC).", "Together these used 11 vCPU-hours."]}}